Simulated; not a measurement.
{"formula": "Cs3Ca2H7", "space_group": "Cmmm", "property": "effective masses", "method": {"name": "r²SCAN+rVV10 without spin–orbit coupling or phonons, as the bare bands' conductivity masses, averaged over each edge's carriers at 300 K", "program": "The DFT code and BoltzTraP2 26.3.1", "known_error": "In our tests against HSE06 with spin–orbit coupling, r²SCAN's mean masses were 8% off for the electrons of 12 semiconductors and 13% off for the holes of nine, which were mostly too light."}, "notes": ["The layers lie in the ac plane.", "A carrier's mass is the harmonic mean over directions.", "The distance to the next band is the least at one k-point, among the states within 0.1 eV of the edge.", "Coordinates of k are in the reciprocal axes of the conventional cell.", "The remaining notes are on the crystal's structure and ground state.", "The gap in r²SCAN+rVV10 is typically 20 to 30% too narrow, by our tests."], "caution": "The crystal's structure or ground state is in some doubt; see the notes after the results.", "values": {"electron_mass_mₑ": 0.64, "electron_masses_by_direction_mₑ": {"along c": 0.47, "along a": 0.49, "along b": 2.1}, "electron_mass_within_layers_mₑ": 0.48, "electron_density_of_states_mass_mₑ": 0.71, "effective_density_of_conduction_states_at_300_K_per_cm3": 1.5e+19, "conduction_bottom_at": "zone-boundary point k = (0, 0, 0.5)", "distance_to_the_next_conduction_band_eV": 0.57, "hole_mass_mₑ": 1.1, "hole_masses_by_direction_mₑ": {"along a": 0.87, "along c": 0.97, "along b": 1.8}, "hole_mass_within_layers_mₑ": 0.92, "hole_density_of_states_mass_mₑ": 1.1, "effective_density_of_valence_states_at_300_K_per_cm3": 2.7e+19, "valence_top_at": "zone-boundary point k = (0, 1, 0.5)", "distance_to_the_next_valence_band_eV": 0.16}, "structure": {"cell": {"a": 4.62, "b": 24.428, "c": 4.471}, "sites": [["Cs", "2a", 0, 0, 0], ["Cs", "4i", 0, 0.1868, 0], ["Ca", "4j", 0, 0.4056, 0.5], ["H", "2c", 0.5, 0, 0.5], ["H", "4i", 0, 0.4054, 0], ["H", "4j", 0, 0.0944, 0.5], ["H", "4j", 0, 0.3119, 0.5]], "relaxed_in": "r²SCAN+rVV10", "starting_structure": "a calculated one from the Alexandria database"}, "ground_state": {"method": "r²SCAN+rVV10", "program": "dft", "energy_above_hull_meV_per_atom": 16, "magnetic_order": "none"}, "notes_on_the_results": {"notes": ["The remaining notes are on the crystal's structure and ground state.", "Another structure of this formula, one from Alexandria in space group I4/mmm, lies 15 meV per atom below the crystal."]}, "run_times": {"this_property": ["r²SCAN+rVV10 single point with band energies, 5 runs (12 atoms, 48 k-points): from 5 s (bands at 50 k-points) to 18 s (bands at 320 k-points) on 16 vCPUs (Intel Xeon), summing to 55 s.", "BoltzTraP2, band interpolation and Boltzmann transport (12 atoms, 3 bands, 437 irreducible k-points): 5 s on 4 vCPUs (AMD EPYC).", "Together these used 15 vCPU-minutes."]}}